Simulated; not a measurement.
{"material": "amorphous SiO₂/largely crystalline HfO₂ with an oxide layer of 75% Mo and 25% La", "family": "dipole layers between amorphous silica and largely crystalline hafnia", "design": {"dopant": "Mo", "codopant": "La", "share": 25}, "added_cations_1e14_per_cm2": {"La": 1.81, "Mo": 5.44}, "method": "Learned potentials made this structure. NEP89 quenched the two films, and PET-MAD relaxed them, and then, with every mass set to 25 u, melted the middle of the stack at 5000 K, held it at 3200 K for 4.5 ps, cooled it to 1400 K in 9 ps and then to 100 K, and relaxed it. r²SCAN at 500 eV (PAW, Γ point, dipole correction) then relaxed it for up to 12 steps, towards 0.12 eV/Å. Atoms tagged 0 stayed where the potentials put them, and those tagged 2 moved as one body. The undoped stacks' and crystalline oxides' values were calculated beforehand in the DFT code, with the same PAW files. A threshold shift is the vacuum step of a blank, which is the same stack with a layer of HfO₂, less this stack's.", "check_against_measurements": "This method missed its check: for six elements, differences between mean shifts were 0.32 V off, where 0.25 was allowed and predicting no change gives 0.44. That supports a large change's direction, and not its size. The other quantities are unchecked. No measured shift was compared for Mo.", "limits": "There is no silicon channel, gate metal or fixed charge, and the layer was put at the interface by hand. The potentials have no explicit long-range electrostatics. PET-MAD's energies favour large dipoles more than r²SCAN's do, so it probably exaggerates differences between layers. The slab's free faces can set its gap. The melt's height is fixed by an assumed volume for each oxide, which the added thickness mostly repeats.", "note": "This is one small glass. Its step scatters from glass to glass by 0.6 to 1.2 V, depending on the layer, so only the mean of many is a prediction. A state's shares are as the DFT code divides it among the atoms, and another division would give other shares.", "zero_of_the_shifts": "The blank only adds HfO₂ to HfO₂, which should shift nothing, yet its vacuum step lies 0.26 ± 0.05 V from that of the stack with no layer, for an unknown cause. So the zero of these shifts is unsure by about that much, and those from the blank were mostly more negative than the measured ones.", "threshold_shift_of_all_cells_V": {"mean": -0.326, "standard_error": 0.084, "cells": 125, "mean_from_the_stack_with_no_layer": -0.053}, "r2SCAN": {"vacuum_step_hafnia_less_silica_eV": -0.85, "slab_gap_eV": 2.443, "highest_filled_state_shares": {"O": 0.95, "Si": 0.0, "Hf": 0.05, "Mo": 0.0, "La": 0.0}, "lowest_empty_state_shares": {"O": 0.39, "Si": 0.01, "Hf": 0.01, "Mo": 0.59, "La": 0.0}, "threshold_shift_V": -1.005, "largest_force_left_eV_per_angstrom": 0.087, "dopants": {"La": {"effective_coordination_number": 5.02, "oxygen_bond_angstrom": 2.398, "share_of_its_oxygens_on_Si": 0.6, "share_of_its_oxygens_on_Hf": 0.0}, "Mo": {"effective_coordination_number": 3.95, "oxygen_bond_angstrom": 1.786, "share_of_its_oxygens_on_Si": 0.13, "share_of_its_oxygens_on_Hf": 0.43}}, "Si_O_Si_bridges": 44, "oxygens_on_one_Si": 8, "O_O_bonds": 0}, "structure_from_the_learned_potentials": {"cell_angstrom": [10.5, 10.5, 30.0], "elements": "O O O O O O O O O O Si O O Si O Si O Si Si Si O O Si O Si Si O O O O O O O O O Si Si Si Si O O O O Si Si Si Si O O O O O O Si O Si Si Si O Si Si O O O Si O O O O O O O Hf O O Hf O O O Hf Hf O Hf O Hf Hf Hf Hf O Hf O O Hf O O O Hf Hf Hf O O O O O O O O O O O O Hf Hf O Hf Hf O O O Hf O O Hf O O O O O Hf O O O O O O Hf O O Hf O O O O Hf O O O Mo La O O Mo O O O O O O O O O O O Mo O O Mo O Mo O Mo O La", "tags": "00000010100110011001011100111000000101111111001101010010101110101011111111121122221111221121212211222221111222121122121111112121212212212211222211111111111111111111111111111", "positions_angstrom": [[5.554, 1.892, 6.042], [6.562, 4.452, 5.534], [10.26, 9.547, 7.48], [0.335, 1.472, 8.598], [4.855, 10.169, 7.407], [3.696, 0.195, 5.066], [1.76, 0.643, 11.672], [0.95, 10.071, 5.153], [1.856, 8.116, 11.846], [6.982, 8.707, 7.508], [5.445, 3.518, 6.336], [9.277, 8.119, 14.875], [4.363, 0.962, 11.444], [2.313, 3.588, 5.97], [0.058, 5.784, 7.745], [3.424, 7.208, 9.234], [3.806, 6.76, 10.75], [0.138, 5.9, 6.131], [1.889, 1.726, 8.202], [5.408, 7.003, 13.754], [4.656, 7.613, 8.312], [0.464, 6.973, 9.979], [2.88, 6.851, 12.101], [8.008, 3.471, 9.132], [2.177, 0.62, 5.526], [10.296, 10.442, 8.808], [8.537, 3.143, 13.981], [2.477, 8.541, 9.345], [6.48, 1.588, 9.945], [8.821, 9.131, 5.449], [3.919, 3.954, 5.879], [5.776, 3.847, 7.926], [0.394, 7.495, 5.781], [2.238, 0.575, 7.135], [6.264, 9.827, 5.266], [5.783, 0.398, 10.768], [7.304, 8.705, 5.894], [2.899, 1.583, 11.058], [0.986, 5.741, 9.054], [0.957, 4.429, 10.007], [8.77, 0.594, 9.271], [8.256, 4.75, 11.916], [1.149, 7.252, 17.59], [7.217, 5.926, 11.518], [7.601, 5.665, 5.976], [6.919, 4.729, 8.73], [8.063, 1.993, 9.859], [6.582, 0.056, 12.113], [7.612, 5.646, 7.599], [6.513, 5.495, 10.077], [9.173, 5.46, 5.53], [2.799, 10.087, 13.831], [2.057, 3.175, 7.518], [10.387, 9.056, 5.937], [0.215, 9.578, 10.105], [5.102, 0.3, 5.922], [9.005, 3.427, 12.424], [5.566, 8.991, 8.272], [2.529, 6.027, 8.576], [1.223, 8.347, 10.363], [1.411, 0.035, 13.154], [7.103, 7.134, 5.439], [10.445, 0.045, 16.282], [1.957, 2.213, 5.104], [1.402, 4.168, 11.568], [1.336, 4.87, 5.62], [5.644, 9.58, 9.795], [0.916, 1.364, 14.101], [2.623, 3.087, 11.593], [1.986, 5.515, 12.243], [2.871, 1.576, 9.451], [8.05, 2.275, 16.916], [5.003, 2.87, 19.666], [1.17, 4.361, 20.891], [9.901, 6.686, 19.221], [1.342, 7.192, 23.402], [8.268, 6.918, 21.172], [8.33, 4.301, 21.095], [8.341, 5.826, 24.877], [10.092, 4.527, 24.506], [4.844, 1.943, 23.405], [4.844, 5.824, 24.874], [9.971, 5.467, 20.867], [8.366, 9.642, 20.994], [1.133, 2.972, 19.317], [8.332, 8.228, 19.491], [6.59, 9.776, 24.504], [6.594, 4.53, 24.504], [3.795, 1.142, 19.08], [6.558, 0.148, 20.848], [6.59, 8.303, 23.112], [4.912, 4.406, 21.076], [1.341, 1.941, 23.406], [1.176, 6.895, 21.26], [1.34, 8.632, 24.927], [8.34, 0.574, 24.881], [4.674, 8.165, 19.613], [10.126, 0.241, 20.775], [10.09, 9.778, 24.504], [3.093, 3.053, 23.12], [10.092, 3.053, 23.118], [8.339, 8.633, 24.924], [4.845, 3.383, 24.931], [1.48, 4.437, 17.707], [1.768, 1.558, 17.719], [3.073, 6.718, 19.514], [5.069, 6.935, 21.187], [4.838, 0.574, 24.876], [10.092, 8.303, 23.114], [3.092, 8.304, 23.114], [8.368, 1.653, 21.293], [8.341, 7.191, 23.399], [3.047, 5.269, 20.835], [5.512, 6.47, 15.3], [4.841, 7.192, 23.4], [3.093, 4.527, 24.507], [1.433, 1.665, 21.038], [1.342, 5.822, 24.875], [6.093, 5.96, 12.711], [6.626, 5.5, 20.742], [4.56, 0.038, 16.554], [0.116, 3.66, 12.395], [1.351, 8.095, 19.617], [1.346, 9.614, 21.11], [8.343, 3.384, 24.931], [4.742, 9.619, 21.102], [10.089, 5.774, 22.919], [6.66, 1.494, 19.382], [8.342, 1.941, 23.406], [4.839, 1.66, 21.31], [1.341, 3.381, 24.934], [3.084, 0.525, 22.92], [4.58, 5.192, 17.652], [3.092, 5.776, 22.92], [10.087, 0.525, 22.921], [3.053, 0.227, 20.811], [4.841, 8.632, 24.928], [6.589, 0.526, 22.92], [8.273, 2.795, 19.602], [2.984, 9.248, 19.266], [1.339, 0.573, 24.879], [6.593, 5.776, 22.917], [6.594, 3.054, 23.117], [3.09, 9.779, 24.505], [7.959, 7.324, 11.396], [4.979, 7.798, 17.521], [6.063, 8.464, 13.723], [8.968, 9.433, 15.93], [5.007, 0.038, 14.044], [3.812, 7.068, 13.383], [7.017, 4.7, 16.265], [0.954, 1.605, 15.901], [10.145, 9.242, 19.303], [3.103, 3.607, 19.559], [8.666, 2.205, 11.386], [9.885, 4.193, 19.04], [0.012, 2.97, 16.052], [0.032, 9.748, 13.096], [6.501, 9.114, 19.426], [7.786, 10.335, 15.021], [9.991, 1.635, 19.286], [4.936, 2.695, 17.437], [9.74, 5.609, 16.323], [7.437, 3.132, 15.546], [6.815, 6.553, 18.827], [6.041, 2.288, 14.93], [0.239, 5.71, 17.677], [8.289, 8.7, 17.393], [3.77, 1.429, 17.219], [6.648, 4.021, 19.272], [5.76, 6.253, 17.146], [2.863, 1.964, 15.649], [8.392, 9.136, 12.597]]}, "structure_after_r2SCAN": {"cell_angstrom": [10.5, 10.5, 30.0], "elements": "O O O O O O O O O O Si O O Si O Si O Si Si Si O O Si O Si Si O O O O O O O O O Si Si Si Si O O O O Si Si Si Si O O O O O O Si O Si Si Si O Si Si O O O Si O O O O O O O Hf O O Hf O O O Hf Hf O Hf O Hf Hf Hf Hf O Hf O O Hf O O O Hf Hf Hf O O O O O O O O O O O O Hf Hf O Hf Hf O O O Hf O O Hf O O O O O Hf O O O O O O Hf O O Hf O O O O Hf O O O Mo La O O Mo O O O O O O O O O O O Mo O O Mo O Mo O Mo O La", "tags": "00000010100110011001011100111000000101111111001101010010101110101011111111121122221111221121212211222221111222121122121111112121212212212211222211111111111111111111111111111", "positions_angstrom": [[5.554, 1.892, 6.042], [6.562, 4.452, 5.534], [10.26, 9.547, 7.48], [0.335, 1.472, 8.598], [4.855, 10.169, 7.407], [3.696, 0.195, 5.066], [1.786, 0.594, 11.586], [0.95, 10.071, 5.153], [1.867, 8.094, 11.821], [6.982, 8.707, 7.508], [5.445, 3.518, 6.336], [9.296, 7.978, 14.71], [4.385, 0.951, 11.414], [2.313, 3.588, 5.97], [0.058, 5.784, 7.745], [3.418, 7.208, 9.22], [3.814, 6.761, 10.728], [0.138, 5.9, 6.131], [1.889, 1.726, 8.202], [5.433, 6.951, 13.688], [4.656, 7.613, 8.312], [0.471, 6.953, 9.975], [2.894, 6.837, 12.08], [8.022, 3.474, 9.104], [2.177, 0.62, 5.526], [10.296, 10.442, 8.808], [8.602, 3.016, 13.932], [2.466, 8.537, 9.327], [6.493, 1.597, 9.92], [8.821, 9.131, 5.449], [3.919, 3.954, 5.879], [5.776, 3.847, 7.926], [0.394, 7.495, 5.781], [2.238, 0.575, 7.135], [6.264, 9.827, 5.266], [5.806, 0.403, 10.744], [7.304, 8.705, 5.894], [2.923, 1.566, 11.026], [0.993, 5.726, 9.046], [0.978, 4.408, 9.991], [8.764, 0.586, 9.226], [8.252, 4.679, 11.911], [1.12, 7.097, 17.392], [7.24, 5.869, 11.496], [7.601, 5.665, 5.976], [6.919, 4.729, 8.73], [8.077, 1.991, 9.82], [6.616, 0.055, 12.075], [7.612, 5.646, 7.599], [6.501, 5.466, 10.074], [9.173, 5.46, 5.53], [2.811, 10.008, 13.741], [2.057, 3.175, 7.518], [10.387, 9.056, 5.937], [0.195, 9.553, 10.091], [5.102, 0.3, 5.922], [9.046, 3.374, 12.387], [5.566, 8.991, 8.272], [2.529, 6.026, 8.558], [1.218, 8.334, 10.35], [1.436, -0.044, 13.058], [7.103, 7.134, 5.439], [10.509, -0.175, 16.157], [1.957, 2.213, 5.104], [1.43, 4.149, 11.55], [1.336, 4.87, 5.62], [5.656, 9.576, 9.791], [0.895, 1.268, 13.989], [2.641, 3.058, 11.583], [2.016, 5.491, 12.226], [2.901, 1.581, 9.422], [8.084, 2.197, 16.939], [4.99, 2.688, 19.492], [1.161, 4.171, 20.712], [9.91, 6.512, 19.042], [1.328, 6.985, 23.211], [8.262, 6.72, 21.0], [8.329, 4.101, 20.891], [8.327, 5.62, 24.687], [10.078, 4.32, 24.316], [4.83, 1.736, 23.214], [4.83, 5.617, 24.684], [9.961, 5.273, 20.681], [8.357, 9.45, 20.827], [1.125, 2.814, 19.129], [8.327, 8.042, 19.338], [6.576, 9.569, 24.313], [6.58, 4.324, 24.314], [3.807, 0.936, 18.903], [6.54, -0.046, 20.665], [6.576, 8.096, 22.922], [4.903, 4.204, 20.904], [1.327, 1.734, 23.216], [1.158, 6.701, 21.071], [1.326, 8.425, 24.736], [8.326, 0.367, 24.691], [4.627, 7.998, 19.458], [10.107, 0.063, 20.589], [10.076, 9.571, 24.314], [3.079, 2.846, 22.93], [10.078, 2.846, 22.928], [8.325, 8.426, 24.734], [4.831, 3.176, 24.741], [1.495, 4.289, 17.532], [1.792, 1.395, 17.581], [3.044, 6.544, 19.332], [5.046, 6.722, 20.99], [4.824, 0.367, 24.686], [10.078, 8.096, 22.924], [3.078, 8.098, 22.924], [8.352, 1.454, 21.087], [8.327, 6.984, 23.209], [3.043, 5.086, 20.649], [5.562, 6.363, 15.197], [4.827, 6.985, 23.21], [3.079, 4.32, 24.316], [1.426, 1.476, 20.853], [1.328, 5.616, 24.685], [6.087, 5.902, 12.645], [6.624, 5.29, 20.574], [4.618, -0.109, 16.403], [0.145, 3.643, 12.375], [1.323, 7.92, 19.434], [1.319, 9.419, 20.936], [8.329, 3.177, 24.741], [4.709, 9.427, 20.934], [10.075, 5.568, 22.729], [6.64, 1.296, 19.196], [8.328, 1.734, 23.216], [4.824, 1.46, 21.125], [1.327, 3.174, 24.744], [3.07, 0.318, 22.73], [4.632, 5.066, 17.546], [3.078, 5.569, 22.73], [10.073, 0.318, 22.731], [3.023, 0.04, 20.635], [4.827, 8.425, 24.737], [6.575, 0.319, 22.73], [8.258, 2.597, 19.368], [2.946, 9.079, 19.08], [1.325, 0.366, 24.688], [6.579, 5.569, 22.726], [6.58, 2.847, 22.927], [3.076, 9.572, 24.314], [8.005, 7.248, 11.354], [5.004, 7.666, 17.404], [6.11, 8.4, 13.642], [9.003, 9.245, 15.823], [5.024, -0.04, 13.974], [3.833, 7.06, 13.354], [7.047, 4.566, 16.121], [0.959, 1.424, 15.793], [10.123, 9.078, 19.111], [3.095, 3.428, 19.384], [8.722, 2.174, 11.327], [9.883, 4.034, 18.833], [-0.004, 2.765, 15.996], [0.064, 9.661, 12.983], [6.486, 8.899, 19.281], [7.853, 10.222, 14.953], [10.002, 1.466, 19.104], [4.917, 2.568, 17.274], [9.761, 5.425, 16.113], [7.514, 2.994, 15.495], [6.9, 6.348, 18.649], [6.132, 2.138, 14.879], [0.235, 5.542, 17.485], [8.258, 8.465, 17.227], [3.792, 1.267, 17.068], [6.632, 3.834, 19.097], [5.805, 6.135, 17.036], [2.874, 1.782, 15.508], [8.4, 9.079, 12.527]]}, "run_times": ["melt and quench of 2 cells with the learned potential PET-MAD, 64 runs (173 atoms): 2,351 to 5,609 s each on 4 vCPUs (AMD EPYC, Intel Xeon).", "r²SCAN relaxation, 127 runs (173 atoms): 161 to 933 s each on 16 vCPUs (AMD EPYC, Intel Xeon).", "HSE06 single point, 4 runs (173 atoms): 524 to 1,061 s each on 16 vCPUs (AMD EPYC, Intel Xeon)."]}